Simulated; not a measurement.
{"material": "amorphous SrTiO₃", "defect": "In in place of Ti", "method": "These results are calculated by density functional theory, in the hybrid HSE06 unless a key names another functional. The film is modelled by 6 periodic cells, with no surface, which were chosen from 8 for a low energy and a wide gap. First the learned potential PET-MAD-S 1.6 quenched them from the melt at about 60 K/ps, with springs to keep hot anions from pairing. r²SCAN then aged each by keeping whichever of over 100 local disturbances lowered it, and r²SCAN+rVV10 relaxed it to zero stress. Plain r²SCAN then relaxed its atoms once more. Each site is a random Ti atom of a cell. The film only relaxes about the defect, and isn't melted or annealed with it, so an impurity that was there during growth may be bonded otherwise. Our plane-wave PAW DFT code relaxed each charge at fixed volume and spin, first in r²SCAN (500 eV) from distorted starts and from the neighbouring charges' structures, and then in HSE06 (450 eV) from the best of those, at Γ. Spin–orbit coupling and zero-point motion are left out. Charged cells have Kumagai and Oba's correction, and vertical levels that of Gake et al., both in our own code, with the film's dielectric constants from perturbation theory in r²SCAN, at Γ in one to three of its cells.", "known_error": "In our tests, mostly on vacancies, H and main-group guests in oxides and nitrides, a site's thermodynamic level in HSE06 moved by 0.05 eV in VASP at the same structures (root mean square), by 0.2 in a cell four times as large, and by 0.2 with 60% more starts, which moved a mean of six sites by 0.1. Most hardly moved, and a few by 1 eV or more. Those starts moved HSE06's vertical levels by 0.4 eV, and formation energies in both HSE06 and r²SCAN by 0.2, apart from two sites in Si₃N₄. Where we compared them, HSE06's gaps of such cells lay from about 1.5 eV under measured ones (SiO₂ and AlN) to about 1 over (Nb₂O₅), so whether a level near an edge is in a real film's gap isn't settled.", "check_against_measurements": "In HSE06, eleven vertical levels in amorphous oxides were 0.9 eV from measured absorption, photoemission and detrapping energies (root mean square), which misses our bar of 0.6, though an absorption also has the attraction that these leave out. The error in a change was 1.2 eV, against 2.1 for predicting none. HSE06's thermodynamic levels in two silicate glasses failed against redox potentials in melts: under 80% of pairs were in order, and changes were worse than predicting none. A melt compensates each charge and these cells don't, and the errors follow the defect's charge, by about 1 eV for each unit.", "definitions": "A level is the Fermi level at which two relaxed charges are equal in energy, whatever barrier lies between them. A vertical level keeps the atoms of its first charge, and has no attraction between electron and hole. Each method's edges are its own highest filled and lowest empty levels of the same cell with nothing added. They can be tail states, and they and the film's own traps can lie on the miscoordinated atoms that a fast quench leaves. U is the level at which a charge gains an electron less that at which it loses one. It is given only at sites where every carrier is on or beside the defect, and the spin on the In changes in both steps with no bond between anions made or broken, so its mean needn't be the difference of the mean levels. A carrier counts as spread if under about half of it lies in a sphere of 15 atoms' volume. So small a cell can't hold a shallow, hydrogen-like state. A state with no unpaired electron is spin-restricted. Each method has its own state of each charge, which is the lowest that it found, except that one with a spread carrier has to be 0.7 eV lower to count, and one with a carrier trapped elsewhere 0.5 eV. Charges that weren't tried can be lower, as the film itself can trap further carriers. A bond is any contact within 0.45 Å of the covalent radii's sum that no third atom bridges at over 80°. Formation energies have the Fermi level at the method's own valence edge, and exchange atoms with tetragonal In and ω-Ti. They leave out what the glass itself gained, where undoing the defect shows a gain. If the In held all the change, its formal valence would be the charge plus 4. An atom's spin or share is that in its Voronoi cell.", "charges_tried": ["0", "−1", "−2", "−3"], "site": "6 of 6", "place_angstrom": [7.86, 11.07, 0.25], "bonds_of_the_Ti_that_was_there_in_r2scan": "O at 1.80, O at 1.96, O at 1.98, O at 1.98, O at 2.06, O at 2.14 Å", "the_host_cells_atoms_by_number_of_bonds_in_r2scan": {"O": {"3": 15, "4": 42, "5": 6}, "Sr": {"6": 11, "7": 8, "8": 1, "9": 1}, "Ti": {"4": 4, "5": 14, "6": 3}}, "structure_before_relaxing_made_from_the_r2scan_host": {"lattice_angstrom": [[11.464, -0.147, -0.447], [-0.154, 11.948, -0.421], [-0.447, -0.413, 11.428]], "positions_angstrom": {"O1": [4.31, 3.38, 9.36], "O2": [9.69, 2.87, 1.45], "O3": [8.08, 9.52, 4.26], "O4": [0.43, 6.87, 7.25], "O5": [6.58, 5.36, 3.87], "O6": [7.07, 0.87, 1.46], "O7": [7.52, 3.92, 6.36], "O8": [5.19, -0.93, 2.92], "O9": [7.19, 2.65, 3.82], "O10": [8.88, 6.12, 5.21], "O11": [7.05, 2.69, 9.05], "O12": [3.0, 1.27, 5.42], "O13": [4.78, 1.73, 2.46], "O14": [0.93, 8.01, 1.34], "O15": [8.18, -0.38, 10.66], "O16": [4.66, 0.26, 7.65], "O17": [10.14, 4.43, 7.77], "O18": [1.79, -0.39, 3.72], "O19": [7.83, 6.13, 10.12], "O20": [3.42, 10.36, 5.35], "O21": [0.75, 3.83, 2.87], "O22": [0.67, 9.39, 8.2], "O23": [5.13, 7.46, 9.71], "O24": [3.5, 4.39, 2.93], "O25": [7.54, 9.97, 1.96], "O26": [10.21, 2.98, 10.03], "O27": [7.76, 8.87, 10.9], "O28": [2.24, 0.09, 9.33], "O29": [3.18, 11.22, 0.6], "O30": [6.79, 10.86, 7.37], "O31": [3.06, 5.73, 0.04], "O32": [0.88, 8.82, 4.51], "O33": [1.3, 3.81, 8.76], "O34": [4.83, 3.07, 6.74], "O35": [3.97, 6.83, 6.81], "O36": [10.84, 1.75, 5.72], "O37": [5.46, 8.34, 3.36], "O38": [3.59, 8.27, 0.69], "O39": [1.95, 7.58, 9.74], "O40": [10.67, 0.25, 8.13], "O41": [9.93, 7.79, 8.66], "O42": [2.42, 6.94, 3.24], "O43": [9.62, 3.89, 3.94], "O44": [1.74, 13.85, 0.25], "O45": [2.19, 4.71, 5.31], "O46": [6.28, 3.77, 1.0], "O47": [10.16, 11.2, 3.99], "O48": [0.96, -0.41, 6.83], "O49": [0.28, 11.16, 10.4], "O50": [0.02, 6.1, 3.89], "O51": [5.96, 10.94, -0.27], "O52": [9.46, 11.41, 1.33], "O53": [9.42, 10.22, 6.47], "O54": [11.48, 5.94, 9.88], "O55": [5.78, 5.48, 8.02], "O56": [9.65, 5.66, 1.39], "O57": [6.95, 8.0, 7.32], "O58": [5.99, 10.86, 4.99], "O59": [8.29, 12.49, 5.51], "O60": [6.77, 7.04, 0.91], "O61": [4.46, 1.14, -0.2], "O62": [4.41, 9.28, 7.78], "O63": [10.13, 8.52, 2.48], "Sr64": [3.89, 3.49, 0.31], "Sr65": [10.22, 7.59, -0.14], "Sr66": [6.01, 0.56, 9.74], "Sr67": [2.36, 1.96, 3.14], "Sr68": [8.29, 5.99, 7.67], "Sr69": [3.59, 9.28, 10.15], "Sr70": [4.72, 6.38, 1.99], "Sr71": [8.01, 7.13, 2.96], "Sr72": [2.77, 2.01, 7.79], "Sr73": [3.09, 5.48, 8.91], "Sr74": [3.0, 9.61, 2.59], "Sr75": [2.31, 8.43, 6.42], "Sr76": [10.79, 1.31, -0.15], "Sr77": [4.66, 5.04, 5.36], "Sr78": [9.36, 1.48, 3.55], "Sr79": [5.55, 1.36, 5.23], "Sr80": [10.24, 8.23, 5.43], "Sr81": [8.5, 9.7, 8.68], "Sr82": [-0.11, 4.65, 6.13], "Sr83": [9.02, 2.29, 7.72], "Sr84": [8.36, 4.29, -0.25], "Ti85": [6.25, 9.88, 3.34], "Ti86": [-0.22, 4.34, 9.6], "Ti87": [1.97, 5.11, 3.6], "Ti88": [6.66, 7.31, 10.78], "Ti89": [2.22, 7.31, 0.08], "Ti90": [5.35, 7.49, 7.83], "Ti91": [0.61, 7.66, 3.21], "Ti92": [0.2, 7.6, 8.84], "Ti93": [10.5, 12.01, 5.73], "Ti94": [10.42, 4.31, 2.32], "Ti95": [2.57, 0.51, -0.16], "Ti96": [5.1, 0.06, 1.31], "Ti97": [4.94, 10.64, 6.63], "Ti98": [9.34, 10.14, 2.73], "Ti99": [2.25, -0.34, 5.41], "Ti100": [7.82, 10.8, 5.8], "Ti101": [5.7, 3.65, 8.21], "Ti102": [0.48, 11.2, 8.55], "Ti103": [7.96, 4.55, 4.74], "Ti104": [6.44, 2.46, 2.19], "In105": [7.86, 11.07, 0.25]}}, "gap_in_hse06_ev": 4.64, "gap_in_r2scan_ev": 3.29, "levels": [{"charges": "0/−1", "above_valence_edge_in_hse06_ev": 1.01, "below_conduction_edge_in_hse06_ev": 3.63, "above_valence_edge_in_r2scan_ev": 0.25, "notes_on_hse06": ["Here a carrier lies mainly on the film's atoms beyond the defect's first neighbours at charge 0, in a trap that the film has anyway or that the defect made."]}, {"charges": "−1/−2", "above_valence_edge_in_hse06_ev": 4.18, "below_conduction_edge_in_hse06_ev": 0.46, "above_valence_edge_in_r2scan_ev": 3.48, "notes_on_hse06": ["Here a carrier lies mainly on the film's atoms beyond the defect's first neighbours at charge −2, in a trap that the film has anyway or that the defect made."]}, {"charges": "−2/−3", "above_valence_edge_in_hse06_ev": 4.51, "below_conduction_edge_in_hse06_ev": 0.13, "above_valence_edge_in_r2scan_ev": 4.21, "notes_on_hse06": ["Here a carrier lies mainly on the film's atoms beyond the defect's first neighbours at charge −2 and −3, in a trap that the film has anyway or that the defect made."]}], "states_in_hse06": [{"charge": "0", "unpaired_electrons": 1, "carriers": "some trapped elsewhere in the film", "lowest_of_the_charges_tried_at_fermi_levels": "below 1.01 eV", "formation_energy_in_r2scan_ev": 6.76, "bonds_of_the_added_In": "O at 2.05, O at 2.12, O at 2.15, O at 2.16, O at 2.21, O at 2.33 Å", "atoms_with_most_spin": [{"atom": "O10", "spin": 0.9, "from_the_added_atom_angstrom": 6.9, "bonds": "Ti at 2.14, Sr at 2.61, Sr at 2.67, Sr at 2.67 Å"}], "other_minima": [{"uncorrected_energy_over_this_in_hse06_ev": 0.52, "unpaired_electrons": 1, "carriers": "on or beside the defect"}], "unpaired_electrons_tried_in_either_method": [1], "starts": {"HSE06": 3, "r²SCAN": 10}, "largest_force_ev_per_angstrom": 0.01, "relaxed_positions_of_atoms_that_moved_over_0.15_angstrom": {"O6": [6.97, 1.01, 1.39], "O15": [8.29, -0.29, 10.47], "O19": [7.82, 5.93, 10.1], "O27": [7.77, 8.6, 10.82], "O52": [9.62, 11.44, 1.5], "Sr80": [10.34, 8.39, 5.43], "Sr82": [0.02, 4.52, 6.21], "Ti88": [6.66, 7.14, 10.72], "Ti103": [7.86, 4.35, 4.67]}}, {"charge": "−1", "unpaired_electrons": 0, "lowest_of_the_charges_tried_at_fermi_levels": "above 1.01 eV and below 4.18 eV", "formation_energy_in_r2scan_ev": 7.01, "correction_included_in_hse06_ev": 0.07, "bonds_of_the_added_In": "O at 2.05, O at 2.11, O at 2.15, O at 2.16, O at 2.21, O at 2.33 Å", "unpaired_electrons_tried_in_either_method": [0], "starts": {"HSE06": 1, "r²SCAN": 10}, "largest_force_ev_per_angstrom": 0.032, "relaxed_positions_of_atoms_that_moved_over_0.15_angstrom": {"O6": [6.96, 1.03, 1.39], "O15": [8.28, -0.27, 10.46], "O19": [7.81, 5.94, 10.11], "O27": [7.77, 8.62, 10.82], "O51": [5.83, 10.99, -0.35], "O52": [9.64, 11.42, 1.47], "Ti88": [6.66, 7.16, 10.73]}}, {"charge": "−2", "unpaired_electrons": 1, "carriers": "some trapped elsewhere in the film", "lowest_of_the_charges_tried_at_fermi_levels": "above 4.18 eV and below 4.51 eV", "formation_energy_in_r2scan_ev": 10.49, "correction_included_in_hse06_ev": 0.33, "bonds_of_the_added_In": "O at 2.05, O at 2.11, O at 2.14, O at 2.15, O at 2.22, O at 2.31 Å", "atoms_with_most_spin": [{"atom": "Ti93", "spin": 0.81, "from_the_added_atom_angstrom": 6.2, "bonds": "O at 1.81, O at 2.00, O at 2.02, O at 2.11, O at 2.20, O at 2.35 Å"}], "unpaired_electrons_tried_in_either_method": [1], "starts": {"HSE06": 3, "r²SCAN": 17}, "largest_force_ev_per_angstrom": 0.039, "relaxed_positions_of_atoms_that_moved_over_0.15_angstrom": {"O6": [7.0, 1.01, 1.42], "O15": [8.27, -0.26, 10.44], "O19": [7.8, 5.93, 10.11], "O27": [7.77, 8.62, 10.79], "O40": [10.75, 0.27, 8.3], "O48": [1.1, -0.37, 6.94], "O52": [9.68, 11.37, 1.4], "Ti88": [6.66, 7.15, 10.72]}}, {"charge": "−3", "unpaired_electrons": 2, "carriers": "some trapped elsewhere in the film", "lowest_of_the_charges_tried_at_fermi_levels": "above 4.51 eV", "formation_energy_in_r2scan_ev": 14.7, "correction_included_in_hse06_ev": 0.83, "bonds_of_the_added_In": "O at 2.07, O at 2.10, O at 2.13, O at 2.16, O at 2.25, O at 2.29 Å", "atoms_with_most_spin": [{"atom": "Ti93", "spin": 0.82, "from_the_added_atom_angstrom": 6.2, "bonds": "O at 1.81, O at 2.01, O at 2.02, O at 2.10, O at 2.22, O at 2.33 Å"}, {"atom": "Ti96", "spin": 0.79, "from_the_added_atom_angstrom": 3.1, "bonds": "O at 1.96, O at 1.97, O at 2.00, O at 2.10, O at 2.12, O at 2.17 Å"}], "other_minima": [{"uncorrected_energy_over_this_in_hse06_ev": 0.66, "unpaired_electrons": 0, "carriers": "on or beside the defect"}, {"uncorrected_energy_over_this_in_hse06_ev": 0.78, "unpaired_electrons": 0, "carriers": "on or beside the defect"}], "unpaired_electrons_tried_in_either_method": [0, 2], "starts": {"HSE06": 3, "r²SCAN": 22}, "largest_force_ev_per_angstrom": 0.033, "relaxed_positions_of_atoms_that_moved_over_0.15_angstrom": {"O6": [7.09, 1.0, 1.55], "O13": [4.71, 1.82, 2.64], "O15": [8.3, -0.24, 10.43], "O19": [7.81, 5.92, 10.11], "O27": [7.79, 8.6, 10.8], "O40": [10.79, 0.33, 8.26], "O51": [5.9, 11.01, -0.46], "O52": [9.69, 11.36, 1.36], "Sr84": [8.36, 4.14, -0.22], "Ti88": [6.67, 7.15, 10.72]}}]}